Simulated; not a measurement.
{"formula": "Hf4ZrN6", "space_group": "Cmcm", "property": "optical response and colour of a metal", "method": {"name": "r²SCAN", "program": "dft", "known_error": "In our tests on 21 metals, its reflectance near 633 nm missed the measured one by 4 percentage points in the median, but by 19 to 28 in copper, TiN and AuAl₂, and in an earlier test by 38 in VN."}, "notes": ["The spectrum is that of independent particles, without local fields or spin–orbit coupling. The free electrons' damping isn't calculated, but taken as 0.1 eV. The transitions between bands are smeared by 0.1 eV, and their lifetimes, which would smooth peaks and dips, are left out.", "A reflectance is a flat surface's at normal incidence, and the colour is that of its mirror reflection in daylight. They and ε are means over polarisations. The film is free-standing and has that mean ε, and the sunlight is AM1.5G. The sphere is far smaller than the wavelength, and a value for a range is a mean over photon energy. The dip is the lowest clear local minimum from 390 to 750 nm, and its place is only rough.", "The lowest plasmon is taken as the first energy at which ε₁ rises through zero with an ε₂ under 2, or under 5 if that zero is sharp. The strongest peak of energy loss can lie far higher. Over 8 eV ε₁ often grazes zero, so the plasmon can be many eV wide, and another zero could have counted. Its energy hasn't been tested against measurement."], "structure": {"cell": {"a": 3.119, "b": 10.516, "c": 15.991}, "sites": [["Hf", "8f", 0, 0.1032, 0.1384], ["Hf", "8f", 0, 0.366, 0.0463], ["Zr", "4c", 0, 0.8549, 0.25], ["N", "4a", 0, 0, 0], ["N", "4c", 0, 0.2056, 0.25], ["N", "8f", 0, 0.2707, 0.5851], ["N", "8f", 0, 0.4599, 0.1655]], "relaxed_in": "r²SCAN", "starting_structure": "a calculated one from the Alexandria database"}, "values": {"unscreened_plasma_energy_of_free_electrons_eV": 3.54, "least_unscreened_plasma_energy_over_polarisations_eV": 2.6, "polarisation_of_plasmon_and_onset": "along a", "lowest_plasmon_eV": 15.16, "interband_onset_eV": null, "reflectance_percent": {"450 nm": 19, "550 nm": 16, "633 nm": 27, "650 nm": 32}, "permittivity_at_633_nm": {"ε1": 1.7, "ε2": 2.4}, "dip_in_reflectance": {"wavelength_nm": 560, "reflectance_percent": 16}, "interband_ε2": {"0.5 eV": 31, "0.75 eV": 24, "1 eV": 16, "1.25 eV": 11, "1.5 eV": 4.8, "2 eV": 2.2, "3 eV": 2.6, "5 eV": 7.4}, "colour_CIELAB": {"L*": 49, "a*": 10, "b*": -2, "C*": 10}, "sunlight_absorbed_by_an_opaque_piece_percent": 58, "daylight_through_a_10_nm_film_percent": 73, "width_of_hyperbolic_range_eV": 0.28, "absorption_of_a_small_sphere_in_water_um2_per_um3": {"400 to 700 nm": 14, "700 to 1350 nm": 14}, "mean_interband_ε2_from_800_to_2500_nm": 16}, "ground_state": {"method": "r²SCAN", "program": "dft", "energy_above_hull_meV_per_atom": 24, "magnetic_order": "none"}, "notes_on_the_results": {"notes": ["The free electrons' plasma energy is 3.54 eV (4.6 along a, 3.0 along b and 2.6 along c). The plasmon is given for light polarised along a, where the crystal conducts best. That polarisation's ε₁ first rises through zero at 2.03 eV, but with an ε₂ of 2.9 that is too damped to count as a plasmon. With such a loss a zero counts only if its width is under a fifth of its energy, and this one's width is 0.61 eV. The lowest zero that is sharp, or has little loss, is the plasmon at 15.16 eV. By axis, the lowest plasmons are: none under 8 eV (a zero at 2.03 eV is too damped) along a, 2.00 eV (a zero at 0.67 eV is too damped) along b and none under 8 eV (a zero at 0.97 eV is too damped) along c.", "Up to 8 eV, the mean ε₂ of the transitions between bands has local peaks of 3.3 at 2.4 eV and 8.8 at 6.9 eV. For light polarised along a, the ε₂ of the transitions between bands is already over 1 at 0.3 eV, the lowest energy that is looked at, so no onset is given. A clear window, in which it stays under 1 just above the plasmon, is looked for only where the plasmon lies under 5 eV.", "At 633 nm, by axis, ε is −0.73 + 3.1i along a, −0.55 + 1.7i along b and 6.5 + 2.4i along c. Depending on the polarisation, it reflects 31% along a, 28% along b and 21% along c, a contrast of 10 points.", "Between 0.5 and 5 eV, a small sphere of it in water absorbs with its most prominent peak at 1.80 eV, where its cross-section for each volume is 49 μm² per μm³ and ε is −3.2 + 2.0i for the polarisation that absorbs most. The sphere's plasmon needs ε₁ near −3.5 and a small ε₂.", "From 1.59 eV to 1.87 eV the crystal is hyperbolic: ε₁ is negative for one polarisation and positive for another, and in both larger in size than ε₂. The loss matters least at 1.75 eV, where ε is −3.0 + 4.0i along a, −4.3 + 2.3i along b and 4.6 + 2.5i along c. Its lower end is set by the positive ε₁, and just beyond it ε is 2.9 + 3.0i along c. Its upper end is set by the negative ε₁, and just beyond it ε is −1.7 + 1.8i along b."]}, "run_times": {"this_property": ["r²SCAN single point with independent-particle optics (22 atoms, 216 k-points, 135 empty bands): 1.9 h on 16 vCPUs (AMD EPYC)."]}}